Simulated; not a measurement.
{"formula": "ScNi4Ir", "space_group": "F-43m", "property": "plasma frequency and Fermi velocity", "method": {"name": "r²SCAN", "program": "The DFT code and BoltzTraP2 26.3.1", "known_error": "In our tests on 28 metals, its plasma frequencies missed the measured ones by 13% in the median and were mostly too high, most of all in the magnets Fe and FeSn, at 1.7 and 2.6 times the measured."}, "notes": ["BoltzTraP2 interpolated the bands from 104 irreducible k-points. The sums over the Fermi surface are at 300 K, without spin–orbit coupling. The plasma frequency is Drude's, unscreened. All electrons are taken to have one mean free path λ, which isn't calculated. Correlations that make electrons heavier are left out.", "These are the figures of the magnetic order that is given, and can change much with that order.", "The remaining notes are on the crystal's structure and ground state.", "r²SCAN can give a metal moments that are too large, or that the real one lacks, and can choose the wrong order."], "values": {"plasma_frequency_eV": 2.99, "rms_fermi_velocity_1e5_m_per_s": 1.95, "resistivity_times_mean_free_path_1e-16_ohm_m2": 12.8, "spin_polarisation_of_current_percent": -5}, "structure": {"cell": {"a": 6.682}, "sites": [["Sc", "4a", 0, 0, 0], ["Ni", "16e", 0.6239, 0.6239, 0.6239], ["Ir", "4c", 0.25, 0.25, 0.25]], "relaxed_in": "r²SCAN", "starting_structure": "a calculated one from the Alexandria database"}, "ground_state": {"method": "r²SCAN", "program": "dft", "energy_above_hull_meV_per_atom": 65, "magnetic_order": "ferromagnetic"}, "notes_on_the_results": {"notes": ["The mean plasma frequency is 2.07 eV for the majority spin and 2.16 eV for the minority spin, which add in squares. In these sums the two spins have 0.17 and 0.95 states per eV and atom, with root-mean-square velocities of 3.48 and 1.53 × 10⁵ m/s. With one relaxation time, the current's spin polarisation is 5%, in favour of the minority spin."]}, "run_times": {"this_property": ["r²SCAN single point with band energies, 2 runs (6 atoms, 12×12×12 k-mesh, spin-polarised): 26 s (bands at 45 k-points) and 31 s (bands at 104 k-points) on 4 vCPUs (AMD EPYC).", "r²SCAN single point with band energies (6 atoms, 12×12×12 k-mesh, bands at 320 k-points, spin-polarised): 20 s on 16 vCPUs (AMD EPYC).", "BoltzTraP2, band interpolation and Boltzmann transport, 2 runs (6 atoms, 14 bands): 7 s (45 irreducible k-points) and 7 s (104 irreducible k-points) on 4 vCPUs (AMD EPYC).", "Together these used 10 vCPU-minutes."]}}